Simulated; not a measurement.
{"formula": "C30H30Er2N2O16", "space_group": "P-1", "property": "Bader charges", "method": {"name": "r²SCAN+rVV10, with Bader's analysis of the density", "program": "our DFT code", "known_error": "In our tests on ten compounds of lanthanides with 4f in the core, our DFT code's charge on the lanthanide was 0.03 to 0.08 e higher than VASP's, and no other element's differed by more."}, "notes": ["Sites are numbered by element in the order of the structure's list, and are given only where an element's atoms differ by 0.05 e or more.", "A Bader charge is not an oxidation state: in a salt it's usually smaller, and in an alloy it also counts how the atoms share the space.", "Our own script averages the atoms' charges, and gives any maximum of the density on a bond between two like atoms of a non-metal or metalloid to those atoms.", "The remaining notes are on the crystal's structure and ground state.", "Er is calculated as trivalent, with its 4f electrons held in the core, so their moment and levels are left out. Its PAW file is pslibrary's, regenerated with an added f projector that was set by agreement with VASP.", "The gap in r²SCAN+rVV10 is usually too narrow, but the 4f levels that are left out, above all Pr's and Tb's, can really lie inside a wide gap, and make the real one narrower still."], "caution": "The crystal's structure or ground state is in some doubt; see the notes after the results.", "values": {"mean_charges_e": {"N": -1.31, "H": 0.15, "Er": 2.3, "C": 0.46, "O": -1.28}, "charges_of_unlike_sites_e": {"H1": 0.04, "H2": 0.08, "H3": 0.11, "H4": 0.03, "H5": 0.05, "H6": 0.65, "H7": 0.08, "H8": 0.07, "H9": 0.1, "H10": 0.64, "H11": 0.09, "H12": 0.06, "H13": 0.11, "H14": 0.11, "H15": 0.07, "C1": 0.32, "C2": -0.03, "C3": -0.04, "C4": -0.04, "C5": -0.03, "C6": -0.04, "C7": -0.02, "C8": 1.69, "C9": 0.33, "C10": 1.5, "C11": 1.68, "C12": 1.71, "C13": -0.04, "C14": -0.04, "C15": -0.03, "O1": -1.27, "O2": -1.29, "O3": -1.27, "O4": -1.26, "O5": -1.27, "O6": -1.26, "O7": -1.26, "O8": -1.31}, "mean_basin_volumes_Å3": {"N": 11.3, "H": 5.6, "Er": 12.1, "C": 9.2, "O": 15.7}}, "structure": {"cell": {"a": 8.532, "b": 10.162, "c": 10.574, "alpha": 63.04, "beta": 71.01, "gamma": 81.77}, "sites": [["N", "2i", 0.1357, 0.2319, 0.2823], ["H", "2i", 0.0118, 0.1282, 0.5117], ["H", "2i", 0.0486, 0.3213, 0.8934], ["H", "2i", 0.0634, 0.6959, 0.5868], ["H", "2i", 0.1049, 0.8507, 0.6088], ["H", "2i", 0.0692, 0.1433, 0.1628], ["H", "2i", 0.0803, 0.4127, 0.6088], ["H", "2i", 0.1405, 0.1524, 0.7334], ["H", "2i", 0.1941, 0.026, 0.2763], ["H", "2i", 0.2393, 0.6354, 0.9714], ["H", "2i", 0.2352, 0.4169, 0.6595], ["H", "2i", 0.2937, 0.9532, 0.8928], ["H", "2i", 0.2837, 0.1813, 0.1089], ["H", "2i", 0.3505, 0.3528, 0.1555], ["H", "2i", 0.4654, 0.7456, 0.7024], ["H", "2i", 0.5231, 0.9554, 0.7432], ["Er", "2i", 0.3672, 0.5632, 0.3423], ["C", "2i", 0.0144, 0.7985, 0.5929], ["C", "2i", 0.0249, 0.4001, 0.9395], ["C", "2i", 0.0796, 0.0853, 0.85], ["C", "2i", 0.0864, 0.8887, 0.0879], ["C", "2i", 0.134, 0.5776, 0.9834], ["C", "2i", 0.1588, 0.4767, 0.923], ["C", "2i", 0.1651, 0.9748, 0.938], ["C", "2i", 0.1794, 0.766, 0.1782], ["C", "2i", 0.1726, 0.1403, 0.2034], ["C", "2i", 0.2412, 0.3331, 0.2522], ["C", "2i", 0.3288, 0.448, 0.8438], ["C", "2i", 0.4393, 0.7595, 0.4483], ["C", "2i", 0.4824, 0.8569, 0.6142], ["C", "2i", 0.471, 0.8829, 0.4762], ["C", "2i", 0.5124, 0.9735, 0.6373], ["O", "2i", 0.108, 0.6851, 0.3143], ["O", "2i", 0.185, 0.4641, 0.5775], ["O", "2i", 0.2187, 0.4027, 0.328], ["O", "2i", 0.3281, 0.7428, 0.1182], ["O", "2i", 0.3497, 0.3645, 0.7787], ["O", "2i", 0.3703, 0.7886, 0.3503], ["O", "2i", 0.4513, 0.5074, 0.8394], ["O", "2i", 0.4809, 0.6284, 0.5226]], "relaxed_in": "r²SCAN+rVV10", "starting_structure": "a measured one from the Crystallography Open Database"}, "ground_state": {"method": "r²SCAN+rVV10", "program": "our DFT code", "energy_above_hull_meV_per_atom": 147, "magnetic_order_without_4f_moments": "none"}, "notes_on_the_results": {"notes": ["The basins leave out 4% of the cell, where the density is under 0.001 electrons per bohr³.", "The remaining notes are on the crystal's structure and ground state.", "Its volume ends 6% smaller than in the measured structure from which it began."]}, "run_times": {"this_property": ["Our DFT code, r²SCAN+rVV10 single point with Bader charges (80 atoms, 60 k-points): 79 s on 16 vCPUs (AMD EPYC)."]}}